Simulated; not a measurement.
{"material": "amorphous Ge₅Se₈₁S₁₄", "family": "infrared chalcogenide glasses", "design": {"base": "Se", "second": "Ge", "second_percent": 5, "third": "S", "third_percent": 14, "fourth": null, "fourth_percent": 0}, "nominal_atomic_percent": {"Ge": 5.0, "S": 14.0, "Se": 81.0}, "method": "One cell of this glass, which learned potentials quenched from the melt and DFT then relaxed. One cell's values scatter about the glass's. The melts were cooled under a load, which was chosen to bring six trial glasses near their measured densities. So fast a quench leaves more disorder than a real glass has, and the composition may really crystallise or unmix. VASP then calculated the cells in r²SCAN+rVV10 at one k-point, without spin. A cell counts as relaxed if no force is over 0.15 eV/Å. A learned potential proposes how the ions follow a strain or a field, and directions in which it slides are pinned. That can leave one cell's modulus a fifth too high. The moduli are Voigt's averages, an upper bound. Neighbours are counted within 0.4 Å of the sum of their covalent radii but not across four-membered rings, and their means are over the atoms. The mean bond length averages each kind of bond's median. The formation energy is from the elements' crystals and molecules, whose runs had their own cutoff and k-meshes, with no correction. The electrons' responses are plain r²SCAN's. The spectrum is of independent electrons on a finer mesh, with the empty bands raised by HSE06's shift. Tauc's line is fitted where α is 100,000 to 400,000 per cm. The index is at 1550 nm, from that spectrum alone. The index leaves out the defects' absorption, below the Tauc gap or under 0.25 eV in r²SCAN. A nearly gapless cell's index can be a fifth from the others'.", "check_against_measurements": {"summary": "Against measurements on chalcogenide films and glasses, this method's mean error, and its root-mean-square error in a change, were: density 3% low and 4% (32 cases, and 1 with no value); Young's modulus 14% low and 20% (32 cases); index 7% high and 11% (18 cases); dielectric constant κ 4% high and 24% (8 cases, and 2 with no value); Tauc gap 22% low and 29% (27 cases). Over amorphous materials of all sorts, they were 1% high and 2% for 50 bond lengths, and 1% high and 13% for 53 coordination numbers. Between like materials the Tauc gap did no better than predicting no change. There were too few cases to judge dielectric constant κ. No formation energy or thermal conductivity was compared.", "properties": {"density": {"bar": "met", "least_change_taken_as_resolved": "10%"}, "Young's modulus": {"bar": "missed, with an error in a change of 20%, against a bar of 13% and 44% for predicting no change", "least_change_taken_as_resolved": "22%"}, "refractive index": {"bar": "missed, with an error in a change of 11%, against a bar of 3.5% and 22% for predicting no change", "least_change_taken_as_resolved": "13%"}, "mean bond length": {"bar": "missed, with an error in a change of 2.7% among films, against a bar of 2% and 22% for predicting no change", "least_change_taken_as_resolved": "4%"}, "mean coordination number": {"bar": "missed, with an error in a change of 13% (15% among films), against a bar of 10% and 69% for predicting no change", "least_change_taken_as_resolved": "17%"}}, "failed": {"Tauc gap, between like materials": "an error in a change of 29%, against a bar of 9% and 24% for predicting no change"}}, "atoms_in_the_cell": {"Ge": 5, "S": 14, "Se": 81}, "density_g_per_cm3": 3.972, "youngs_modulus_gpa": 11.783, "mean_coordination": 2.1, "mean_bond_length_angstrom": 2.323, "formation_energy_ev_per_atom": 0.047, "static_dielectric_constant": 8.578, "refractive_index": 2.57, "tauc_gap_ev": 1.505, "bulk_modulus_gpa": 11.054, "shear_modulus_gpa": 4.456, "electronic_dielectric_constant": 6.714, "hse06_gap_between_levels_at_gamma_ev": 1.661, "failures": [], "structure_from_the_learned_potential": {"cubic_cell_side_angstrom": 14.517, "positions_angstrom": {"Ge": [[9.549, 12.771, 11.417], [9.794, 12.83, 8.172], [6.956, 6.858, 0.569], [12.385, 6.779, 2.617], [10.205, 7.935, 0.07]], "S": [[10.865, 8.368, 2.152], [4.654, 10.327, 4.537], [1.18, 9.71, 3.122], [0.42, 12.295, 0.302], [8.164, 0.771, 3.357], [9.663, 10.625, 8.598], [1.3, 7.61, 2.808], [8.289, 12.15, 2.583], [8.408, 1.08, 1.338], [3.477, 10.908, 1.305], [6.94, 8.73, 13.78], [8.631, 13.876, 9.745], [4.962, 10.863, 8.344], [8.706, 9.638, 14.317]], "Se": [[11.138, 13.398, 0.67], [5.256, 3.868, 1.474], [3.753, 8.34, 5.068], [9.211, 2.896, 11.362], [13.812, 6.644, 8.891], [2.387, 7.705, 13.455], [7.04, 8.143, 10.513], [1.888, 8.96, 6.277], [4.372, 5.237, 3.211], [6.787, 8.171, 8.193], [12.851, 6.784, 4.982], [0.415, 8.754, 9.38], [7.369, 2.604, 4.292], [13.43, 10.736, 0.642], [13.092, 2.388, 4.965], [0.804, 4.083, 2.737], [8.776, 13.179, 6.103], [10.487, 12.467, 2.724], [12.125, 7.874, 13.19], [14.266, 2.043, 2.872], [8.117, 3.286, 9.247], [4.257, 2.337, 11.549], [5.906, 0.105, 8.222], [0.027, 2.272, 8.952], [9.2, 3.991, 4.783], [6.826, 7.068, 2.834], [12.67, 3.62, 9.448], [0.562, 12.166, 11.13], [9.024, 5.949, 14.228], [6.025, 1.981, 13.175], [11.697, 7.454, 9.45], [4.406, 1.334, 6.856], [13.56, 3.801, 13.651], [7.416, 3.757, 12.588], [5.222, 6.862, 11.263], [0.111, 5.068, 11.99], [11.183, 6.481, 11.498], [0.712, 14.502, 6.362], [2.543, 0.475, 3.365], [9.275, 7.774, 5.55], [13.637, 10.315, 3.012], [11.289, 0.986, 4.783], [11.783, 13.62, 11.561], [2.231, 5.421, 12.963], [2.248, 5.277, 7.951], [10.563, 1.2, 0.913], [5.368, 11.309, 12.042], [12.031, 13.62, 7.973], [1.126, 3.375, 7.183], [11.973, 13.391, 5.64], [2.096, 13.897, 8.11], [9.392, 5.027, 2.665], [9.643, 10.444, 10.822], [6.458, 12.785, 6.93], [11.625, 4.612, 2.015], [2.72, 3.907, 4.196], [6.211, 13.53, 12.297], [1.045, 11.902, 8.815], [2.253, 11.356, 13.995], [14.364, 7.17, 1.261], [4.848, 0.054, 3.41], [8.275, 6.539, 7.282], [6.768, 10.083, 5.024], [5.242, 5.407, 14.22], [2.544, 8.506, 8.563], [11.486, 8.458, 5.915], [5.317, 3.493, 6.814], [11.33, 3.778, 7.535], [4.376, 4.536, 8.689], [9.582, 2.216, 7.834], [3.511, 8.512, 11.542], [13.972, 1.546, 13.174], [5.138, 14.111, 1.108], [7.83, 9.969, 2.901], [4.156, 11.795, 10.063], [12.895, 11.506, 11.447], [1.599, 1.057, 13.997], [2.885, 0.567, 12.081], [1.408, 13.272, 4.459], [8.283, 13.234, 13.35], [5.441, 11.791, 0.986]]}}, "structure_relaxed_by_dft": {"cubic_cell_side_angstrom": 14.444, "positions_angstrom": {"Ge": [[9.48, 12.67, 11.365], [9.992, 12.77, 8.17], [6.81, 6.813, 0.617], [12.258, 6.757, 2.409], [10.019, 7.821, 14.32]], "S": [[10.683, 8.309, 1.952], [4.68, 10.611, 4.714], [1.043, 9.733, 2.99], [0.313, 12.433, 0.313], [8.218, 0.856, 3.283], [10.4, 10.638, 8.797], [1.281, 7.68, 2.377], [8.177, 12.211, 2.41], [8.324, 1.354, 1.277], [3.395, 11.32, 1.631], [6.716, 8.648, 13.678], [8.708, 13.835, 9.623], [6.801, 11.001, 7.991], [8.522, 9.554, 14.052]], "Se": [[10.911, 13.428, 0.452], [5.211, 3.9, 1.817], [3.709, 8.561, 4.679], [8.933, 2.762, 11.328], [13.509, 6.428, 8.454], [2.425, 7.702, 13.277], [7.03, 7.71, 10.554], [1.781, 8.955, 5.871], [4.286, 5.332, 3.465], [6.795, 7.904, 8.213], [12.734, 6.728, 4.77], [0.166, 8.569, 8.855], [7.522, 2.563, 4.476], [13.294, 10.81, 0.469], [13.156, 2.432, 5.183], [0.618, 4.402, 2.919], [9.044, 13.093, 6.003], [10.403, 12.419, 2.499], [11.953, 7.632, 12.925], [14.224, 2.239, 3.038], [8.176, 3.444, 9.16], [3.739, 2.159, 11.323], [6.036, 0.21, 8.306], [0.136, 1.72, 9.36], [9.388, 3.969, 4.852], [6.796, 7.126, 2.87], [12.666, 2.986, 9.954], [0.596, 12.007, 11.447], [8.822, 5.826, 14.131], [5.607, 1.915, 12.846], [11.455, 7.273, 9.187], [4.28, 1.138, 7.07], [13.257, 4.081, 13.556], [7.133, 3.654, 12.53], [5.125, 6.492, 11.172], [0.216, 4.959, 11.884], [11.0, 6.256, 11.222], [0.781, 14.012, 6.595], [2.55, 0.771, 3.768], [9.209, 7.848, 5.386], [13.417, 10.274, 2.818], [11.232, 1.223, 4.859], [11.771, 13.408, 11.272], [2.164, 5.364, 13.132], [2.241, 4.969, 8.525], [10.469, 1.319, 0.799], [5.404, 11.16, 11.447], [12.184, 13.598, 7.831], [1.155, 3.078, 7.721], [11.909, 13.433, 5.496], [2.279, 13.452, 8.323], [9.346, 5.064, 2.755], [9.374, 10.363, 10.749], [6.67, 12.98, 6.732], [11.507, 4.54, 1.934], [2.443, 4.247, 4.462], [6.012, 13.408, 11.87], [1.541, 11.463, 9.345], [2.219, 11.446, 14.176], [14.132, 7.277, 0.959], [4.883, 0.435, 3.636], [8.272, 6.435, 7.01], [6.798, 10.124, 4.913], [5.057, 5.302, 14.383], [2.331, 8.29, 8.143], [11.454, 8.467, 5.71], [4.977, 3.35, 6.58], [11.599, 3.588, 7.969], [4.606, 4.464, 8.583], [9.642, 2.263, 7.815], [3.358, 8.099, 11.158], [13.671, 1.763, 13.476], [4.994, 0.114, 1.308], [7.671, 10.031, 2.697], [4.957, 11.007, 9.128], [12.841, 11.283, 11.514], [1.41, 1.454, 14.322], [2.537, 0.54, 12.471], [1.601, 13.208, 4.551], [7.993, 13.166, 13.148], [5.313, 12.239, 1.116]]}}, "run_times": ["melt and quench on a learned NEP in LAMMPS, and an anneal on PET-MAD-S 1.6, 6 runs (100 atoms): 1,401 to 1,652 s each on 4 vCPUs (AMD EPYC).", "r²SCAN+rVV10 relaxation in VASP, 6 runs (100 atoms): 949 to 3,535 s each on 16 vCPUs (AMD EPYC).", "r²SCAN response to a field in VASP, 4 runs (100 atoms): 1,326 to 3,367 s each on 16 vCPUs (AMD EPYC, Intel Xeon).", "r²SCAN+rVV10 force constants in VASP, 4 runs (100 atoms): 796 to 1,245 s each on 16 vCPUs (AMD EPYC, Intel Xeon).", "r²SCAN+rVV10 elastic constants in VASP, with no result, 2 runs: 1,496 to 1,922 s each on 16 vCPUs (AMD EPYC).", "HSE06 levels in VASP, 4 runs (100 atoms): 222 to 381 s each on 16 vCPUs (AMD EPYC, Intel Xeon).", "r²SCAN optical spectrum in VASP, 4 runs (100 atoms): 582 to 1,056 s each on 16 vCPUs (AMD EPYC).", "r²SCAN+rVV10 elastic constants in VASP, 4 runs (100 atoms): 1,508 to 2,652 s each on 16 vCPUs (AMD EPYC)."]}